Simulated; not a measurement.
{"formula": "Rb3AlF6", "space_group": "C2/m", "property": "orbital make-up of the electronic states", "method": {"name": "r²SCAN, with Löwdin's projections of the states", "program": "our DFT code", "known_error": "In our tests on 61 crystals, our DFT code and VASP agreed within 0.05 eV on a centre and 1 point on a share nine times in ten, but another choice of orbitals often changes a share by 10 to 60% of itself, and typically moves a centre by 0.1 eV, or by 0.3 for an early metal's d and 0.7 for a metal's p."}, "notes": ["Our DFT code projects the states on free atoms' orbitals, made orthogonal by Löwdin's method, and our own script averages over energy, so counts and shares are approximate.", "A shell's centre is the mean energy of the middle 80% of its filled states, over all its element's atoms, and its marks are the means around their 10% and 90% points. Its count includes its share of the bonds, so a formally empty shell has one too.", "What a shell has below the lowest energy that is counted, as in the 2s bands of N, O and F, is left out, so its count can be short.", "Energies are from the valence-band top, and states are counted down to −12 eV, or −17 for Rb 4p. A shell may have gaps between its marks, so its centre is a mean and needn't be a level. Weight in a distant band can pull a mark far out, and the centre too.", "The shares of the highest filled and the lowest empty state are means over any states that are degenerate with them. Those within 0.3 eV can differ, since a flatter band nearby can outweigh that state.", "These states are calculated without spin–orbit coupling, which would split Rb 4p.", "The remaining notes are on the crystal's structure and ground state.", "The crystal lies 9 meV per atom above another structure of this formula, one from OQMD in space group I4/m.", "The gap of a halide in r²SCAN is typically 25 to 35% too narrow, by our tests."], "caution": "Some of these results are doubtful; see the notes after them.", "structure": {"cell": {"a": 10.717, "b": 6.159, "c": 6.374, "beta": 124.48}, "sites": [["Rb", "2a", 0, 0, 0], ["Rb", "4i", 0.2443, 0, 0.7396], ["Al", "2d", 0, 0.5, 0.5], ["F", "4i", 0.3011, 0, 0.2358], ["F", "8j", 0.0379, 0.2915, 0.3412]], "relaxed_in": "r²SCAN", "starting_structure": "a calculated one from the Alexandria database"}, "values": {"filled_shells": {"Rb 4p": {"electrons_per_atom": 6.0, "centre_eV": -7.16, "lower_mark_eV": -7.4, "upper_mark_eV": -6.7}, "Al 3p": {"electrons_per_atom": 0.5, "centre_eV": -2.46, "lower_mark_eV": -4.2, "upper_mark_eV": -1.9}, "F 2p": {"electrons_per_atom": 5.8, "centre_eV": -1.18, "lower_mark_eV": -2.8, "upper_mark_eV": -0.1}}, "shares_within_0.3_eV_of_the_valence_band_top_percent": {"F 2p": 99, "the rest": 1}, "shares_within_0.3_eV_of_the_conduction_band_bottom_percent": {"F 2p": 1, "the rest": 99}, "shares_of_the_highest_filled_state_percent": {"F 2p": 99, "the rest": 1}, "shares_of_the_lowest_empty_state_percent": {"the rest": 100}}, "ground_state": {"method": "r²SCAN", "program": "our DFT code", "energy_above_hull_meV_per_atom": 9, "magnetic_order": "none"}, "notes_on_the_results": {"notes": ["The highest energy at which Rb 4p holds most of the states is −6.76 eV, and the next band begins 2.85 eV above that.", "The rest of the states lies in shells that aren't named, such as most elements' outer s, or in no orbital, as between the atoms. At the conduction-band bottom it is so large that the named shells are a poor description. Most metals' empty p shells aren't projected on, so their neighbours' counts and shares take in part of that weight.", "The remaining notes are on the crystal's structure and ground state.", "The crystal's relaxation began in space group P2_1/c with 20 atoms in the primitive cell, and ended within 0.03 Å of the higher symmetry of space group C2/m."]}, "run_times": {"this_property": ["Our DFT code, r²SCAN single point with density of states (10 atoms, 5×5×5 k-mesh, 11×11×11 k-mesh for the density of states): 26 s on 16 vCPUs (Intel Xeon)."]}}